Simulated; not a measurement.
{"formula": "Ba4AgIn", "space_group": "C2/c", "property": "magnetic ground state among collinear orders", "method": {"name": "r²SCAN", "program": "dft", "known_error": "On metals with no moment on V to Ni or in an f shell in our tests, it told rightly whether a magnet has a net moment or is an antiferromagnet in 4 of 7, gave moments to 7 of 18 that have no magnetic order, and made weak magnets' moments several times too large. Its competing phases and elements may have used any of our builds. Put on one zero, their energies agreed within 0.13 meV per atom in nine of ten, but about one magnetic run in fifty ended in another state."}, "notes": ["The moments are spins alone, and a site's is that within a sphere whose radius is about 0.4 of its atom's shortest bond.", "The polarisation is averaged over about 0.1 eV.", "r²SCAN can give a metal moments that are too large, or that the real one lacks, and can choose the wrong order."], "caution": "Some of these results are doubtful; see the notes after them.", "values": {"magnetic_order": "ferromagnetic", "kind_of_order_is_decided_in_this_method": true, "net_moment_μB_per_formula_unit": 0.07, "magnetisation_T": 0.003, "site_moments_μB": {"Ag": -0.06, "In": 0.04}, "spin_polarisation_at_fermi_level_percent": 3, "list_of_orders": [{"order": "weak moments", "energy_meV_per_magnetic_atom": 0}, {"order": "parallel spins", "energy_meV_per_magnetic_atom": 16.5}, {"order": "no moments", "energy_meV_per_magnetic_atom": 64}]}, "structure": {"cell": {"a": 10.95, "b": 16.083, "c": 7.915, "beta": 125.41}, "sites": [["Ba", "8f", 0.1245, 0.1839, 0.0934], ["Ba", "8f", 0.2019, 0.4434, 0.278], ["Ag", "4e", 0, -0.0022, 0.25], ["In", "4e", 0, 0.6325, 0.25]], "relaxed_in": "r²SCAN", "starting_structure": "a calculated one from the Alexandria database"}, "ground_state": {"method": "r²SCAN", "program": "dft", "energy_above_hull_meV_per_atom": 59}, "notes_on_the_results": {"notes": ["By their coarse meshes of k-points, the list's energies can be several meV off.", "Another structure of this formula, one from Alexandria in space group P4/mmm, lies 21 meV per atom below the crystal.", "This is the lowest state found from eight collinear starts. The list's distances and energies, per Ag, are from rougher runs with fewer k-points, on the structure relaxed from parallel spins. With the two compared states relaxed and with the full k-points, the best other state, which has no moments, lies 49 meV per Ag higher. The list leaves out further states, from +25 up."]}}